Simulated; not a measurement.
{"formula": "MgZnSeS", "space_group": "P3m1", "property": "spontaneous polarisation and its reversal", "method": {"name": "r²SCAN, by the Berry phase along a path from a relaxed non-polar structure, at 0 K", "program": "The DFT code, with our own scripts for that structure, the path, the branch and the barrier", "known_error": "In our tests on 22 ferroelectric phases, the polarisation at 0 K was typically 28% from the one measured at finite temperature and usually too high, by half or more in all five with barriers under 5 meV per atom. At worst it was 6.6 times the measured one in SrBi₂Ta₂O₉ and 3.5 times in Sn₂P₂S₆, or 1.9 and 2.3 times other published values, which we took up only after seeing those misses. No measurement tests the barrier or the field."}, "notes": ["The polarisation is the change from the reference, a non-polar structure halfway to the reversed crystal, on the one branch that the Berry phase follows over 6 points of a path from there to the crystal, which are interpolated and not relaxed. It is the charge that this route carries, and one that moves other atoms, or turns whole molecules, can give another size or the opposite sign.", "The reference was relaxed with its symmetry held, and is given with its own axes, origin and order of sites.", "The shifts of the crystal's sites run from the reference to the crystal, and are measured from the mean of the S atoms.", "The reference is the top of the path. Another route could be easier.", "The ideal field comes from the path's steepest slope of the energy against the polarisation, with the whole crystal turning over at once. Real crystals switch at far lower fields, by moving the walls between domains, if they don't break down first.", "The search went on to far references, which take a large shear, or a shift of over 1.2 Å for some atom or 0.56 Å as a root mean square.", "The remaining notes are on the crystal's structure and ground state.", "The gap in r²SCAN is typically 20 to 30% too narrow, by our tests."], "structure": {"cell": {"a": 4.017, "c": 6.525}, "sites": [["Mg", "1a", 0, 0, 0], ["Zn", "1b", "1/3", "2/3", 0.4746], ["Se", "1a", 0, 0, 0.6025], ["S", "1b", "1/3", "2/3", 0.116]], "relaxed_in": "r²SCAN", "starting_structure": "a calculated one, made by putting other elements into a structure from the Materials Project or the Crystallography Open Database and relaxing it with the learned potential PET-OMat"}, "values": {"spontaneous_polarisation_μC_per_cm2": 55.2, "switching_barrier_upper_bound_meV_per_atom": 132, "polar_well_depth_upper_bound_meV_per_atom": 132, "ideal_switching_field_upper_bound_MV_per_cm": 30.9, "its_components_along_the_axes_μC_per_cm2": {"c": -55.2}, "quanta_between_branches_μC_per_cm2": {"c": 115}, "shifts_along_the_polarisation_Å": {"Mg": 0.76, "Zn": 0.92, "Se": 0.09, "S": 0.0}, "reference_band_gap_eV": 1.06, "reference_energy_above_the_crystal_meV_per_atom": 132, "reference_structure": {"space_group": "P-6m2", "cell": {"a": 4.22, "c": 5.69}, "sites": [["Mg", "1a", 0, 0, 0], ["Zn", "1d", "1/3", "2/3", 0.5], ["Se", "1b", 0, 0, 0.5], ["S", "1c", "1/3", "2/3", 0]]}}, "ground_state": {"method": "r²SCAN", "program": "dft", "energy_above_hull_meV_per_atom": 24, "magnetic_order": "none"}, "notes_on_the_results": {"notes": ["The path has a gap at every point that was calculated.", "A far one, in space group P4/mmm, lies 171 meV per atom above the crystal. It gives no polarisation, since it has no gap, or one under 0.15 eV, in r²SCAN (whose gaps are usually too narrow)."]}, "run_times": {"this_property": ["r²SCAN relaxation, 4 runs (4 atoms): from 8 s (144 k-points, 2 steps) to 14 s (108 k-points, 10 steps) on 4 vCPUs (AMD EPYC), summing to 45 s.", "r²SCAN relaxation (4 atoms, 2,916 k-points, 4 steps): 10 s on 16 vCPUs (AMD EPYC).", "r²SCAN single point (4 atoms, 567 k-points): 14 s on 4 vCPUs (AMD EPYC).", "r²SCAN single point with band energies, 2 runs (4 atoms, 144 k-points): 12 s (bands at 78 k-points) and 12 s (bands at 3 k-points) on 4 vCPUs (AMD EPYC).", "r²SCAN single point with Berry-phase polarisation, 6 runs (4 atoms, 968 k-points): 20 to 29 s each on 4 vCPUs (AMD EPYC), summing to 2.3 min.", "Together these used 18 vCPU-minutes."]}}